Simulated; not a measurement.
{"formula": "WO3", "space_group": "P2_12_12_1", "property": "quasiparticle band gap", "method": {"name": "G₀W₀ from r²SCAN, without phonons or spin–orbit coupling, but for the values that name the coupling", "program": "dft", "known_error": "In our tests on 47 oxides of early transition metals, G₀W₀ from r²SCAN was nearly always too wide: by 0.3 eV on average against ten band gaps, and by 1.2 against 37 edges of absorption. With Ti, V or Cr that is probably partly because our basis is incomplete."}, "notes": ["For the gap with spin–orbit coupling, each band edge is moved as the coupling moves it in r²SCAN.", "Excitons absorb light below this gap: by some tens of meV in a covalent semiconductor, by up to several tenths of an eV in an oxide, and by 1 to 4 eV where molecular ions or separate groups, such as NO₂⁻ or VO₄³⁻, hold them.", "The DFT code gives the quasiparticle levels, and our own scripts extrapolate them in plane waves and k-points and interpolate them onto a denser mesh of k-points.", "Coordinates of k are in the reciprocal axes of the conventional cell."], "structure": {"cell": {"a": 5.196, "b": 5.287, "c": 7.736}, "sites": [["W", "4a", 0.2348, 0.0028, 0.0361], ["O", "4a", 0.0364, 0.2873, 0.0329], ["O", "4a", 0.0306, 0.2789, 0.467], ["O", "4a", 0.1845, 0.0078, 0.7559]], "relaxed_in": "r²SCAN", "starting_structure": "a calculated one from the Alexandria database"}, "values": {"band_gap_eV": 3.31, "gap_type": "direct, or nearly so", "valence_top_at": "Γ", "conduction_bottom_at": "Γ", "least_direct_gap_eV": 3.31, "numerical_error_eV": 0.07, "quasiparticle_weight_at_valence_top": 0.73, "quasiparticle_weight_at_conduction_bottom": 0.79, "gap_between_the_same_states_in_r²SCAN_eV": 2.24, "gap_between_the_same_states_with_bare_exchange_eV": 11.5, "band_gap_with_spin_orbit_eV": 3.23, "gap_type_with_spin_orbit": "indirect, but nearly direct", "valence_top_with_spin_orbit_at": "zone-boundary point k = (0, 0, 0.5)", "conduction_bottom_with_spin_orbit_at": "near k = (0, 0.06, 0)", "least_direct_gap_with_spin_orbit_eV": 3.24}, "measured": ["Measured on WO3 (monoclinic I (γ), P21/c): band gap 2.71 eV (quasi-cubic-like crystals, nearly equal {002}, {200}, {020} facets).", "Measured on WO3 (phase not stated): band gap 2.8 eV (orthorhombic).", "Measured on WO3 (γ, monoclinic I): band gap 2.6 eV (298 K).", "Measured on WO3 (P21/c): smallest direct gap 3.5 eV (direct optical gap, photoelectrochemical)."], "ground_state": {"method": "r²SCAN", "program": "dft", "energy_above_hull_meV_per_atom": 0, "band_gap_eV": 2.23, "band_gap_with_spin_orbit_eV": 2.18, "magnetic_order": "none"}, "notes_on_the_results": {"notes": ["Other k-points, in another valley or along a flat band, lie so near an edge in energy that whether the gap is direct is too close to tell. Taken at face value, the valence band is about as high at the zone-boundary point k = (0, 0, 0.5) as at Γ, and the conduction band is 0.01 eV higher at a point near k = (0, 0, 0.33) than at Γ.", "On 32 k-points, with the screening and the empty bands cut off at 100 eV, G₀W₀'s gap is an unconverged 3.12 eV. Extrapolating the mesh, from 16 and 32 points, changes that by 0.00 eV. Extrapolating the basis, by runs with harder PAW files and cutoffs of up to 260 eV on a coarser mesh, and by a remainder that is fitted to higher cutoffs in small cells, changes it by +0.19 eV. The numerical error is about ±0.07 eV, mostly from the basis."]}, "run_times": {"this_property": ["G₀W₀@r²SCAN quasiparticle energies with their ground state, 4 runs (16 atoms): from 19 s (4 k-points, 547 bands, 100 eV screening cutoff) to 94 s (16 k-points, 547 bands, 100 eV screening cutoff) on 4 vCPUs (AMD EPYC), summing to 4.0 min.", "G₀W₀@r²SCAN quasiparticle energies with their ground state, 2 runs (16 atoms): 41 s (32 k-points, 547 bands, 100 eV screening cutoff) and 1.8 min (4 k-points, 2,115 bands, 260 eV screening cutoff) on 16 vCPUs (AMD EPYC).", "r²SCAN single point with band energies, 2 runs (16 atoms, 54 k-points): 15 s (bands at 2 k-points) and 16 s (bands at 8 k-points) on 4 vCPUs (AMD EPYC).", "r²SCAN+SOC single point with band energies (16 atoms, 54 k-points, with a search for the band edges over many further k-points): 17 s on 16 vCPUs (AMD EPYC).", "Together these used 61 vCPU-minutes."]}}